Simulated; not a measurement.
{"formula": "V8C7", "space_group": "P4_332", "property": "relaxed structure and formation energy", "method": {"name": "r²SCAN", "program": "dft", "known_error": "On alloys and other crystals with few anions or none in our tests, it missed measured formation enthalpies by 0.05 eV per atom and volumes by 1.5% on average. Its competing phases and elements may have used one too. Put on one zero, their energies agreed within 0.13 meV per atom in nine of ten, but about one magnetic run in fifty ended in another state."}, "notes": ["A learned potential took the relaxation's first steps, and DFT finished it. No distortion of lower symmetry was looked for, except any that an order of spins or orbitals brings, so the crystal may be unstable against one.", "The hull is built from a list of measured and predicted phases of these elements, in the same method. Most of those were relaxed by a learned potential and then loosely by DFT, which in a few left the potential's cell as it was.", "In our tests the cohesive energies of 22 transition metals missed by 0.4 eV per atom on average, and a compound carries its elements' errors in proportion.", "The states at the Fermi level are averaged over about 0.1 eV.", "A label such as V1 counts that element's sites, in the structure's order.", "The formation energy is relative to bcc V and graphite.", "Our list of phases has no other structure of this formula, so none was compared."], "structure": {"cell": {"a": 8.3}, "sites": [["V", "8c", 0.3783, 0.3783, 0.3783], ["V", "24e", 0.1051, 0.1312, 0.8779], ["C", "4a", 0.125, 0.125, 0.125], ["C", "12d", 0.125, 0.3742, 0.8758], ["C", "12d", 0.125, 0.6293, 0.6207]], "relaxed_in": "r²SCAN", "before_relaxation": {"source": "a calculated one from the Materials Project", "space_group": "P4_332", "cell": {"a": 8.335}, "sites": [["V", "8c", 0.3782, 0.3782, 0.3782], ["V", "24e", 0.1058, 0.1304, 0.8776], ["C", "4a", 0.125, 0.125, 0.125], ["C", "12d", 0.125, 0.3738, 0.8762], ["C", "12d", 0.125, 0.6288, 0.6212]]}}, "values": {"formation_energy_eV_per_atom": -0.644, "energy_above_hull_meV_per_atom": 3, "cohesive_energy_eV_per_atom": 6.69, "band_gap_eV": 0.0, "states_at_fermi_level_per_eV_per_atom": 0.51, "unenhanced_sommerfeld_coefficient_mJ_per_K2_per_mol_of_atoms": 1.21, "density_g_per_cm3": 5.71, "volume_Å3_per_atom": 9.53, "magnetic_order": "none", "dimensions_of_bonding": 3, "is_polar": false, "nearest_neighbours_Å": {"V–C": 1.91}, "neighbours": {"V1": "6 C (3 at 2.05 and 3 at 2.14 Å) and 12 V at 2.84 to 2.93 Å [VC₆ octahedron]", "V2": "5 C at 1.91 to 2.11 Å and 12 V at 2.83 to 3.24 Å", "C1": "6 V at 2.06 Å", "C2": "6 V (2 at 2.02, 2 at 2.05 and 2 at 2.11 Å)", "C3": "6 V (2 at 1.91, 2 at 2.10 and 2 at 2.14 Å)"}, "lowest_mixture_of_other_formulas": [{"formula": "V6C5", "space_group": "P3_112", "share_of_atoms": 0.978, "formation_energy_eV_per_atom": -0.662, "structure_is_from": "the Materials Project"}, {"formula": "C", "share_of_atoms": 0.022}], "energy_above_that_mixture_meV_per_atom": 3}, "measured": ["Measured on V8C7 (phase not stated): band gap 0 eV (metallic, no gap).", "Measured: density 5480 kg/m³ (cubic)."], "notes_on_the_results": {"notes": ["Through its 6 C, V1 shares edges with 12 V, and corners with 6 V (V–C–V 173 to 174°). Through its 5 C, V2 shares edges with 8 V, and corners with 9 V (V–C–V 99 to 180°).", "The relaxed crystal is itself among the listed phases, one from the Materials Project, and the Materials Project or the COD lists a sample in its space group.", "No lower state came from starting with parallel or opposed spins."]}, "run_times": {"relaxation_and_ground_state": ["The learned potential PET-OMat, first guess at the structure, which DFT may not use (60 atoms): 22 s on 4 vCPUs (AMD EPYC).", "r²SCAN single point, 13 runs: from 14 s (60 atoms, 54 k-points, light settings) to 2.7 min (120 atoms, 54 k-points, spin-polarised, light settings) on 16 vCPUs (AMD EPYC), summing to 9.4 min.", "r²SCAN relaxation (60 atoms, 5×5×5 k-mesh, 5 steps): 43 s on 16 vCPUs (AMD EPYC).", "r²SCAN single point with band energies (60 atoms, 5×5×5 k-mesh, bands at 36 k-points): 54 s on 16 vCPUs (AMD EPYC).", "Together these used 3.0 vCPU-hours."]}}